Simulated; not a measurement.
{"formula": "Ag3PSe4", "space_group": "I-42m", "property": "Seebeck coefficient against doping and temperature", "of": {"carriers": "holes"}, "method": {"name": "Boltzmann equation at a constant relaxation time, on HSE06's bands with spin–orbit coupling, as our own script fitted them to its levels and r²SCAN's", "program": "The DFT code and BoltzTraP2 26.3.1", "known_error": "In our tests on 16 doped crystals with gaps under 1 eV in r²SCAN, it missed 66 measured coefficients by 20 μV/K in the median, and nine in ten by under 70."}, "notes": ["BoltzTraP2 interpolated the bands from 368 k-points that symmetry leaves distinct, and misses further points near the edges by about 1 meV.", "Each mass is that of one parabolic band with as many holes and the same conductivity or Seebeck coefficient.", "The values without an axis are for grains of all orientations side by side.", "While one sign of carrier conducts, the coefficient depends on how the relaxation time changes with energy, and not on its length. The second set of values has scattering in proportion to the density of states, which in doped crystals missed measurements by more, nearly always falling short, and sometimes had the wrong sign.", "Doping only moves the Fermi level in the static crystal's bands, which is crude at 10²¹ per cm³. Phonon drag and polarons are left out, and whether the crystal can be so doped or so heated isn't calculated.", "The remaining notes are on the crystal's structure and ground state.", "r²SCAN+rVV10 puts Cu's and Ag's filled d levels too high, so such a compound's gap is typically 0.6 to 1.1 eV too narrow, and can close."], "caution": "Some of these results are doubtful; see the notes after them.", "values": {"net_doping_per_cm3": [1e+18, 1e+19, 1e+20, 1e+21], "seebeck_coefficient_microvolt_per_K": {"300 K": [665, 468, 277, 115], "600 K": [756, 558, 361, 171], "900 K": [787, 595, 397, 200]}, "seebeck_coefficient_with_scattering_by_density_of_states_microvolt_per_K": {"300 K": [550, 355, 181, 62], "600 K": [683, 485, 292, 124], "900 K": [202, 542, 354, 171]}, "seebeck_coefficient_by_axis_microvolt_per_K": {"a": {"300 K": [666, 468, 275, 111], "600 K": [752, 554, 356, 166], "900 K": [782, 590, 392, 195]}, "c": {"300 K": [665, 468, 282, 132], "600 K": [774, 576, 380, 190], "900 K": [803, 614, 416, 219]}}, "conductivity_over_relaxation_time_1e18_per_ohm_m_s": {"300 K": [0.032, 0.32, 3.1, 28], "600 K": [0.026, 0.26, 2.6, 24], "900 K": [0.022, 0.22, 2.1, 20]}, "conductivity_over_relaxation_time_by_axis_1e18_per_ohm_m_s": {"a": {"300 K": [0.039, 0.39, 3.8, 34], "600 K": [0.031, 0.31, 3.1, 28], "900 K": [0.025, 0.25, 2.5, 23]}, "c": {"300 K": [0.017, 0.17, 1.7, 16], "600 K": [0.016, 0.16, 1.6, 15], "900 K": [0.014, 0.14, 1.4, 14]}}, "undoped_seebeck_coefficient_microvolt_per_K": {"900 K": -482}, "undoped_seebeck_coefficient_with_scattering_by_density_of_states_microvolt_per_K": {"900 K": -654}, "undoped_seebeck_coefficient_by_axis_microvolt_per_K": {"a": {"900 K": -454}, "c": {"900 K": -545}}, "undoped_conductivity_over_relaxation_time_1e18_per_ohm_m_s": {"900 K": 0.0039}, "undoped_conductivity_over_relaxation_time_by_axis_1e18_per_ohm_m_s": {"a": {"900 K": 0.0041}, "c": {"900 K": 0.0035}}, "undoped_carriers_of_each_sign_per_cm3": {"900 K": 2.4e+16}, "fermi_level_below_the_valence_band_top_eV": {"300 K": [-0.12, -0.06, 0.0, 0.09], "600 K": [-0.32, -0.2, -0.08, 0.06], "900 K": [-0.54, -0.36, -0.18, 0.02]}, "conductivity_mass_in_electron_masses": {"300 K": [0.89, 0.89, 0.91, 1.0], "600 K": [1.1, 1.1, 1.1, 1.2], "900 K": [1.3, 1.3, 1.3, 1.4]}, "seebeck_mass_in_electron_masses": {"300 K": [3.8, 3.8, 3.9, 4.3], "600 K": [3.8, 3.8, 3.8, 3.7], "900 K": [3.4, 3.4, 3.4, 3.2]}, "highest_power_factor_over_relaxation_time_1e10_W_per_m_K2_s": {"300 K": 38, "600 K": 69, "900 K": 80}, "doping_at_that_power_factor_per_cm3": {"300 K": 7e+20, "600 K": 1e+21, "900 K": 1e+21}, "seebeck_coefficient_at_that_power_factor_microvolt_per_K": {"300 K": 133, "600 K": 174, "900 K": 200}, "gap_of_these_bands_eV": 1.29}, "structure": {"cell": {"a": 5.931, "c": 11.221}, "sites": [["Ag", "2a", 0, 0, 0], ["Ag", "4d", 0, 0.5, 0.25], ["P", "2b", 0, 0, 0.5], ["Se", "8i", 0.2183, 0.2183, 0.386]], "relaxed_in": "r²SCAN+rVV10", "starting_structure": "a calculated one from the Open Quantum Materials Database"}, "ground_state": {"method": "r²SCAN+rVV10", "program": "dft", "energy_above_hull_meV_per_atom": 41, "magnetic_order": "none"}, "notes_on_the_results": {"notes": ["The bands are r²SCAN's, corrected by a fit to HSE06's own levels at 37 k-points. Near the edges the fit misses a point that is left out of it by about 5 meV, on average.", "The bands have a gap of 1.29 eV, against a gap of 0.66 eV in r²SCAN with spin–orbit coupling.", "Within 0.3 eV of their top, the valence bands have maxima at a point near k = (0.57, 0, 0.01) (4 valleys, in one spin–orbit branch), at a point near k = (0.57, 0, 0.01) (4 valleys, in one spin–orbit branch, 0.02 eV lower), at Γ (one valley, 0.02 eV lower), at the zone-boundary point k = (0.5, 0.5, 0) (one valley, 0.03 eV lower) and further off at other points. Here k is in the reciprocal axes of the conventional cell. Valleys with a barrier of under 15 meV between them count as one. Where the coupling parts the spins, a valley that is named for a point may lie beside it.", "At 900 K and light doping, the undoped crystal's own electrons and holes shrink the second set's values, which then hang on the gap.", "The undoped values hang on the gap, and the coefficient above all on the assumption that electrons and holes have the same relaxation time. At 900 K they hold only for a perfect crystal, since a real one's defects can outnumber so few carriers. At 900 K the coefficient can be tens of μV/K off, since the sums count no state over 18 kT from the Fermi level. At 300 and 600 K the gap is too wide for the sums to give them.", "The highest power factor is sought among the dopings of 10¹⁷ to 10²¹ per cm³ that give the coefficient the carriers' own sign, and leave the Fermi level within 0.5 eV of the gap. At 900 K it is still rising at one of those limits.", "The remaining notes are on the crystal's structure and ground state.", "Another structure of this formula, one from the Materials Project in space group Pmn2_1, lies 26 meV per atom below the crystal."]}, "run_times": {"this_property": ["r²SCAN single point, 2 runs (8 atoms): 9 s (75 k-points) and 16 s (200 k-points) on 4 vCPUs (AMD EPYC).", "r²SCAN single point with band energies, 2 runs (8 atoms, 147 k-points): 16 s (bands at 20 k-points) and 27 s (bands at 70 k-points) on 4 vCPUs (AMD EPYC).", "r²SCAN+SOC single point with band energies, 8 runs (8 atoms, 5×5×5 k-mesh): from 13 s (bands at 16 k-points) to 62 s (bands at 69 k-points) on 16 vCPUs (Intel Xeon), summing to 4.3 min.", "r²SCAN+SOC single point with band energies (8 atoms, 5×5×5 k-mesh, bands at 3 k-points): 49 s on 4 vCPUs (Intel Xeon).", "Gaussian-process model of a hybrid's correction to the bands, 3 runs: 2 to 3 s each on 4 vCPUs (AMD EPYC), summing to 7 s.", "HSE06+SOC single point with band energies, 2 runs (8 atoms, 16 k-points, light settings): 2.8 min (bands at 14 k-points) and 4.3 min (bands at 18 k-points) on 16 vCPUs (Intel Xeon).", "BoltzTraP2, band interpolation and Boltzmann transport (8 atoms, 10 bands, 368 irreducible k-points): 11 s on 4 vCPUs (AMD EPYC).", "BoltzTraP2, band interpolation and search for valleys (8 atoms, 10 bands, 368 irreducible k-points): 11 s on 4 vCPUs (AMD EPYC).", "Together these used 3.2 vCPU-hours."]}}